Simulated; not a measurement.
{"material": "amorphous Hf₅₉Al₂₄Ta₁₇ oxide", "nominal_atomic_percent": {"Al": 8.09, "Hf": 19.9, "O": 66.27, "Ta": 5.73}, "how_its_cells_were_made": "The learned potential PET-MAD-S 1.6 cooled 6 melts of about 101 atoms (starting temperature 4000 to 4400 K) at 87 to 97 K/ps, with its pressure corrected to DFT's, to 45% of their starting temperature, and then to 300 K in a few ps. VASP, in r²SCAN+rVV10 without spin, then relaxed each glass's atoms and volume at 0 K. Springs kept the hot anions from pairing. So fast a quench leaves more disorder than a real glass has, and the composition may really crystallise or unmix.", "cell": "Number 3 of 6. One cell's values scatter about the glass's.", "atoms_in_the_cell": {"Al": 8, "Hf": 20, "O": 67, "Ta": 6}, "structure": {"method": "A learned potential's quench, last relaxed in r²SCAN+rVV10 by our DFT code.", "cubic_cell_side_angstrom": 10.526, "positions_angstrom": {"Al": [[6.88, 4.61, 10.31], [4.58, 3.72, 1.61], [8.24, 0.83, 5.4], [3.57, 6.15, 8.85], [9.19, 2.67, 1.01], [9.47, 5.57, 0.9], [10.3, 9.3, 0.27], [8.58, 5.7, 5.03]], "Hf": [[8.76, 9.86, 8.18], [3.74, 8.43, 6.14], [0.01, 7.81, 5.55], [2.06, 8.34, 2.89], [1.56, 3.31, 1.45], [4.69, 6.82, 1.61], [10.42, 0.23, 2.8], [3.54, 2.92, 9.15], [0.7, 1.34, 9.36], [8.76, 6.51, 8.22], [6.65, 0.98, 2.87], [3.15, 1.34, 3.97], [5.49, 1.04, 6.41], [5.77, 5.62, 6.98], [1.6, 6.39, 0.28], [6.81, 8.27, 4.41], [0.95, 4.79, 7.41], [1.2, 0.03, 6.16], [3.7, 0.09, 1.14], [8.26, 2.98, 7.55]], "O": [[8.36, 4.24, 0.78], [8.63, 7.5, 4.66], [4.47, 7.33, 7.92], [0.11, 0.49, 0.77], [2.93, 4.29, 0.37], [9.64, 8.14, 7.44], [1.84, 6.09, 8.76], [9.62, 4.7, 4.04], [9.45, 9.2, 1.95], [7.09, 4.99, 4.29], [4.35, 4.83, 3.1], [10.12, 5.98, 6.28], [1.69, 3.3, 8.56], [5.88, 2.95, 2.65], [3.49, 7.61, 4.3], [5.02, 1.71, 8.34], [3.81, 8.73, 1.83], [7.05, 9.52, 2.64], [1.82, 0.93, 7.69], [0.53, 5.11, 1.45], [3.6, 6.9, 10.39], [9.11, 2.49, 5.69], [1.11, 8.23, 0.92], [6.4, 3.64, 6.59], [9.33, 1.51, 8.55], [5.58, 5.1, 0.84], [2.31, 5.75, 6.11], [6.99, 5.74, 8.99], [1.13, 6.8, 4.08], [1.02, 3.44, 5.99], [1.7, 8.57, 6.53], [2.54, 1.52, 10.43], [7.43, 1.04, 7.06], [6.12, 7.98, 0.16], [8.69, 0.77, 3.66], [3.17, 10.31, 5.37], [10.3, 2.48, 2.51], [1.03, 1.31, 4.48], [8.66, 8.79, 10.18], [6.81, 10.37, 9.23], [0.57, 9.27, 4.13], [6.67, 1.97, 4.74], [10.02, 6.34, 9.94], [2.09, 10.49, 2.51], [1.79, 4.0, 3.61], [7.24, 8.26, 8.07], [4.95, 9.74, 7.21], [0.11, 2.93, 0.05], [9.63, 10.33, 6.21], [9.52, 4.42, 8.09], [4.25, 2.34, 5.3], [4.7, 0.39, 3.23], [6.76, 10.12, 5.16], [7.71, 5.85, 6.58], [4.98, 2.78, 0.1], [3.3, 2.39, 2.2], [2.69, 6.43, 2.19], [4.54, 5.04, 5.45], [0.11, 9.87, 9.1], [6.25, 7.29, 2.74], [7.19, 3.1, 9.34], [8.52, 6.72, 1.74], [4.37, 4.68, 8.37], [5.61, 7.44, 5.73], [7.81, 1.59, 0.96], [4.23, 9.79, 9.85], [5.65, 0.58, 1.03]], "Ta": [[2.77, 5.61, 4.28], [6.34, 1.5, 10.04], [5.56, 8.81, 8.94], [7.73, 8.31, 1.33], [5.75, 3.78, 4.47], [10.52, 3.17, 4.49]]}}, "density": {"method": "The volume that VASP's r²SCAN+rVV10 gave after the learned potential's quench.", "known_error": "It was 4% from the measured density (root mean square) in 45 oxide glasses and dense films.", "g_per_cm3": 8.46}, "thermal_conductivity": {"method": "Calculated by the harmonic theory of Allen and Feldman, in r²SCAN+rVV10 without spin, by our plane-wave PAW DFT code. That relaxed the cell's atoms again at its volume, to 0.003 eV/Å, and found its force constants by perturbation theory, at 500 eV and Γ. They were interpolated to 4×4×4 wavevectors, with the long-ranged forces of the Born charges. A mode's diffusivity sums its couplings to the others by the heat flux, and we gave that sum's delta function a Gaussian's standard deviation of 1.2 meV, which is four spacings of the lower half of the modes. The modes have Bose–Einstein statistics, and the structure is frozen at every temperature. Anharmonicity, the long free paths of sound waves, any electrons' heat and a film's interfaces are left out.", "known_error": "It usually reads low, and it failed its check on films. For about 55 bulk oxide glasses at room temperature, it gave a median 0.8 of the measured value, and 0.65 to 1.1 for eight in ten. About a quarter of those were measured as diffusivities, which we multiplied by our own heat capacities. For 19 oxide and nitride films the median was 0.8 too, but that range was 0.5 to 1.6, and it predicted the changes between one laboratory's films no better than assuming none. In–Zn and In–Ga–Zn oxides read 0.45 to 0.75, and no oxide of Hf or Zr could be checked. Other temperatures are nearly unchecked, and the cold values can be much lower still, as Si₃N₄'s was at 100 K.", "at_300_k_w_per_m_k": 0.883, "along_x_y_and_z_at_300_k_w_per_m_k": [0.887, 0.899, 0.862], "by_temperature_w_per_m_k": {"100 K": 0.402, "150 K": 0.574, "200 K": 0.708, "250 K": 0.809, "300 K": 0.883, "400 K": 0.977, "500 K": 1.03, "600 K": 1.06}}, "dielectric_response": {"method": "Perturbation theory in r²SCAN+rVV10 by our DFT code, on a shifted 2×2×2 mesh, with the ions' part from the harmonic modes at Γ. One soft mode can dominate that part in a cell.", "known_error": "These weren't themselves checked against measurements. In 356 oxide cells both constants were a median 2% above those of a method in VASP, whose static constant erred by about 25% against measured oxides. That one was 1.6 to 1.8 times too high for five of nine films with much La or Zr, and only 0.4 to 0.6 of the four highest measured constants, those of Nb₂O₅, SrTa₂O₆, LaLuO₃ and a bismuth borate.", "electronic_dielectric_constant": 4.32, "static_dielectric_constant": 21.7, "mean_born_charges_e": {"Al": 3.08, "Hf": 5.09, "O": -2.41, "Ta": 5.88}}, "run_times": ["r²SCAN+rVV10 relaxation, perturbation theory with a field and Allen–Feldman sums in our DFT code (101 atoms): 701 s on 16 vCPUs (AMD EPYC)."]}